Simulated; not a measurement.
{"formula": "Ba2AgZn4Al3", "space_group": "P-4m2", "property": "electric field gradients and quadrupole couplings", "method": {"name": "r²SCAN", "program": "dft", "known_error": "In our tests on 74 crystals, 83 quadrupole couplings of various elements lay typically 10% from the measured ones, and within 25% four times in five, though small ones can be far off."}, "notes": ["The gradients are for atoms at rest. Vzz is the tensor's principal value of largest size. A coupling is the size of eQVzz/h, for the isotope's tabulated quadrupole moment Q (Stone, IAEA, INDC(NDS)-0833, 2021). A site's number counts its element's sites in the structure's order.", "At Ba, Ag, Zn1, Zn2 and Zn3, a coarser mesh of k-points may change the gradient by up to a quarter, or by 0.04 × 10²¹ V/m² where it is small."], "structure": {"cell": {"a": 4.598, "c": 10.76}, "sites": [["Ba", "2g", 0, 0.5, 0.2517], ["Ag", "1a", 0, 0, 0], ["Zn", "1c", 0.5, 0.5, 0.5], ["Zn", "1d", 0, 0, 0.5], ["Zn", "2g", 0, 0.5, 0.8739], ["Al", "1b", 0.5, 0.5, 0], ["Al", "2g", 0, 0.5, 0.6236]], "relaxed_in": "r²SCAN", "starting_structure": "a calculated one from the Alexandria database"}, "values": {"sites": {"Ba": {"Vzz_1e21_V_per_m2": -3.7, "asymmetry": 0.15, "isotope": "137Ba", "quadrupole_coupling_size_MHz": 21.1, "highest_NQR_line_MHz": 10.6}, "Ag": {"Vzz_1e21_V_per_m2": 12.3, "asymmetry": 0.0}, "Zn1": {"Vzz_1e21_V_per_m2": -2.18, "asymmetry": 0.0, "isotope": "67Zn", "quadrupole_coupling_size_MHz": 6.42, "highest_NQR_line_MHz": 1.93}, "Zn2": {"Vzz_1e21_V_per_m2": -1.92, "asymmetry": 0.0, "isotope": "67Zn", "quadrupole_coupling_size_MHz": 5.65, "highest_NQR_line_MHz": 1.7}, "Zn3": {"Vzz_1e21_V_per_m2": 4.3, "asymmetry": 0.38, "isotope": "67Zn", "quadrupole_coupling_size_MHz": 12.7, "highest_NQR_line_MHz": 3.71}, "Al1": {"Vzz_1e21_V_per_m2": -0.77, "asymmetry": 0.0, "Vzz_axis": "along c", "isotope": "27Al", "quadrupole_coupling_size_MHz": 2.75, "highest_NQR_line_MHz": 0.824}, "Al2": {"Vzz_1e21_V_per_m2": 0.67, "asymmetry": 0.12, "Vzz_axis": "along c (towards a neighbouring Zn)", "isotope": "27Al", "quadrupole_coupling_size_MHz": 2.38, "highest_NQR_line_MHz": 0.712}}}, "ground_state": {"method": "r²SCAN", "program": "dft", "energy_above_hull_meV_per_atom": 59, "magnetic_order": "none"}, "notes_on_the_results": {"notes": ["By Löwdin's projections, Al1's p orbital along the axis of Vzz holds 0.92 electrons, and the two across it 0.97 each on average; Al2's p orbital along the axis of Vzz holds 0.93 electrons, and the two across it 0.95 each on average. These counts move charge from anions to cations, so they compare only between sites with like neighbours, and to about 0.03 electron. In our tests an imbalance of under 0.2 electron followed the gradient poorly."]}, "run_times": {"this_property": ["r²SCAN single point with electric field gradients (10 atoms, 1,690 k-points): 23 s on 16 vCPUs (AMD EPYC).", "r²SCAN single point with electric field gradients (10 atoms, 784 k-points): 51 s on 4 vCPUs (AMD EPYC).", "r²SCAN single point (10 atoms, 384 k-points): 34 s on 4 vCPUs (AMD EPYC).", "Together these used 12 vCPU-minutes."]}}